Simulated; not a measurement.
{"material": "amorphous SiO₂/largely crystalline HfO₂ with an oxide layer of 75% Ac and 25% Ga", "family": "dipole layers between amorphous silica and largely crystalline hafnia", "design": {"dopant": "Ac", "codopant": "Ga", "share": 25}, "added_cations_1e14_per_cm2": {"Ac": 5.44, "Ga": 1.81}, "method": "Learned potentials made this structure. NEP89 quenched the two films, and PET-MAD relaxed them, and then, with every mass set to 25 u, melted the middle of the stack at 5000 K, held it at 3200 K for 4.5 ps, cooled it to 1400 K in 9 ps and then to 100 K, and relaxed it. r²SCAN in our DFT code at 500 eV (PAW, Γ point, dipole correction) then relaxed it for up to 12 steps, towards 0.12 eV/Å. Atoms tagged 0 stayed where the potentials put them, and those tagged 2 moved as one body. The undoped stacks' and crystalline oxides' values were calculated beforehand in our DFT code, with the same PAW files. A threshold shift is the vacuum step of a blank, which is the same stack with a layer of HfO₂, less this stack's.", "check_against_measurements": {"summary": "This method missed its check against measured shifts twice. At first, against the stack with no layer, only three of La, Al, Y, Mg and Sc had the right sign, where four were asked. The blank was brought in after that, and Ti, Ta, Sr and three lanthanides were tried, the last with Y standing in for them in the melt. Differences between layers were then 0.32 V off (root mean square), where 0.25 was allowed and predicting no change gives 0.44. Against the blank, ten of the 11 shifts were too negative, and two of the three measured as positive weren't reproduced. The most negative shift was about twice the largest reported for it, and for the four new elements with negative measured shifts, differences were no better than predicting none. So the check supports a large change's direction, and not its size. Most measured doses are unknown, and two values are inferred from abstracts. The other elements, and the gap, thickness and energy, are unchecked.", "properties": {"threshold shift": {"bar": "missed, with differences between layers 0.32 V off, where 0.25 was allowed and predicting no change gives 0.44, and two of three measured positive shifts not reproduced", "least_change_taken_as_resolved": "0.75 V"}}}, "limits": "There is no silicon channel, gate metal or fixed charge, and the layer was put at the interface by hand. The potentials have no explicit long-range electrostatics. PET-MAD's energies favour large dipoles more than r²SCAN's do, so it probably exaggerates differences between layers. The slab's free faces can set its gap. The melt's height is fixed by an assumed volume for each oxide, which the added thickness mostly repeats.", "zero_of_the_shifts": "The blank only adds HfO₂ to HfO₂, which should shift nothing, yet its vacuum step lies 0.26 ± 0.05 V from that of the stack with no layer, for an unknown cause. So the zero of these shifts is unsure by about that much, and those from the blank were mostly more negative than the measured ones.", "cells": 126, "threshold_shift_V": {"mean": -0.491, "standard_error": 0.072}, "added_thickness_angstrom": {"mean": 3.021, "standard_error": 0.024}, "slab_gap_r2SCAN_plus_HSE06_opening_eV": {"mean": 4.825, "standard_error": 0.039}, "energy_per_cation_from_crystalline_oxide_eV": {"mean": -0.549, "standard_error": 0.03}, "single_cells_shifts_V": [0.62, -1.14, -0.57, -0.13, -0.53, 1.53, -1.6, -0.55, -0.22, -0.4, 0.3, -1.37, -0.17, -0.85, -0.22, -1.47, -2.26, -0.7, -0.65, -0.69, -1.04, 0.28, -0.46, 0.61, 0.92, 0.94, -0.83, 0.39, -0.22, 0.35, -0.42, -0.52, -0.65, 0.78, -0.08, -0.98, -1.44, 0.21, -1.24, -2.66, -0.44, 0.77, 1.41, 0.48, -0.7, -1.15, -1.29, -1.12, -0.07, -0.41, -0.38, -0.32, -0.94, 0.43, -1.35, -1.15, -1.13, -0.36, -1.7, -0.63, -0.36, -0.24, -0.1, 0.2, 0.18, 0.23, -0.3, 0.53, -1.28, -0.25, -0.99, 0.18, -1.61, 0.21, -1.29, -0.06, -1.47, -0.38, 0.09, -1.46, 0.87, 0.17, -1.26, -0.76, -0.93, -0.22, -0.12, -1.85, -2.29, 1.14, -0.07, -1.57, -0.6, 0.69, -0.59, -0.5, -0.85, 0.38, -0.76, -1.26, -0.93, 0.67, -0.27, -1.93, -1.37, -0.72, -1.33, -1.23, -0.49, -1.76, -0.48, 0.15, 0.01, 0.68, 0.46, -1.35, -1.65, -0.35, 0.52, -0.56, -0.89, -0.9, -1.39, -0.31, 0.45, -1.22], "report": "Means over 126 cells, each ± its standard error. Learned potentials melted, quenched and relaxed them, and r²SCAN relaxed their middles further.\nLeft out: 2 because the gap was under 0.2 eV.\nThreshold shift from the blank: −0.49 ± 0.07 V. Single cells scatter by 0.81 V, with quartiles of −1.14, −0.49 and +0.14 V.\nThat is a dipole of −0.18 ± 0.03 D for each added cation, counted positive where the hafnia's side is positive.\nFrom the stack with no layer, the shift would be −0.24 ± 0.08 V. The check against measurements didn't settle which zero is better.\nFormal ionic charges on the same atoms, with no electronic screening, would give +0.12 ± 0.35 V from the blank.\nIn 4 of the cells, HSE06 at fixed atoms moves the shift by +0.04 ± 0.02 V. That isn't included.\nNo measured shift was compared for Ac.\nNo measured shift was compared for Ga.\nAc: effective coordination number 5.7, with Ac–O bonds of 2.54 Å. Of its oxygens, 45% also bind Si and 57% Hf. Its depths have a standard deviation of 2.0 Å.\nGa: effective coordination number 4.0, with Ga–O bonds of 1.87 Å. Of its oxygens, 39% also bind Si and 48% Hf. Its depths have a standard deviation of 1.9 Å.\nAgainst the stack with no layer, Si–O–Si bridges change by −2.4 ± 0.2 a cell, and oxygens on just one Si by +4.9 ± 0.4. Against the blank, whose HfO₂ itself opens about two bridges, they change by −0.4 ± 0.2 and +0.8 ± 0.4.\nThickness added to the stack with no layer: +3.02 ± 0.02 Å. The melt was held 3.05 Å taller, by an assumed 42.1 Å³ for each added cation with its oxygen, so this thickness mostly repeats an input.\nGap of the whole slab: 4.83 ± 0.04 eV, against 5.09 in the blank. It is r²SCAN's mean of 3.81 eV, plus the 1.01 eV that HSE06 adds in 4 of the cells.\nIn r²SCAN the highest filled state lies 94% on O, with 25% in the two unmelted outer layers. In r²SCAN the lowest empty state lies 52% on O, 34% on Hf, 6% on Si, 5% on Ac, with 50% in the two unmelted outer layers. A state's shares are as our DFT code divides it among the atoms, and another division would give other shares.\nEnergy to take in a cation from Ac₂O₃ (space group 164, relaxed in r²SCAN in VASP) and Ga₂O₃ (space group 12, relaxed in r²SCAN in VASP): −0.55 ± 0.03 eV. It includes what the fast quench leaves in the glass.\nr²SCAN's root mean square force on the melted atoms was 0.41 eV/Å before it relaxed them. The largest force left in a cell has a median of 0.10 eV/Å, and is at most 3.24.", "run_times": ["melt and quench of 2 cells with the learned potential PET-MAD, 64 runs (164 atoms): 3,773 to 7,438 s each on 4 vCPUs (AMD EPYC).", "r²SCAN relaxation in our DFT code, 128 runs (164 atoms): 340 to 8,489 s each on 16 vCPUs (AMD EPYC, Intel Xeon).", "HSE06 single point in our DFT code, 4 runs (164 atoms): 819 to 1,460 s each on 16 vCPUs (AMD EPYC)."]}